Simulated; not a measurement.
{"formula": "C13H12F3N5", "space_group": "P-1", "property": "refractive index and optical absorption", "method": {"name": "r²SCAN+rVV10 by independent particles, moved to HSE06's gap, without excitons, local fields, phonons or spin–orbit coupling", "program": "dft", "known_error": "In our tests on three crystals of molecules or rare-gas atoms the refractive index was 6 to 9% too high, partly because their relaxed cells are denser than the measured ones."}, "notes": ["Local fields, which are strong in a molecule or a molecular ion, would lower the index most along its bonds, and can halve the birefringence.", "The onsets rest on HSE06's gap, which is too narrow in such crystals, and leave out excitons, which lower a real edge and so take back much of that error, or reverse it. In our two tests, that gap lay 0.3 and 0.4 eV above the measured edge of absorption.", "Coordinates of k are in the reciprocal axes of the conventional cell.", "The remaining notes are on the crystal's structure and ground state.", "In a crystal of molecules, the gap in r²SCAN+rVV10 was typically 35 to 45% narrower than by G₀W₀ in our tests."], "structure": {"cell": {"a": 7.046, "b": 8.838, "c": 10.374, "alpha": 85.51, "beta": 77.98, "gamma": 88.29}, "sites": [["C", "2i", -0.0004, 0.3175, 0.0811], ["C", "2i", 0.0739, 0.1722, 0.9168], ["C", "2i", 0.1493, 0.685, 0.9893], ["C", "2i", 0.1881, 0.0661, 0.8266], ["C", "2i", 0.274, 0.4081, 0.6357], ["C", "2i", 0.2952, 0.8243, 0.5269], ["C", "2i", 0.3065, 0.1068, 0.1916], ["C", "2i", 0.3309, 0.1946, 0.0574], ["C", "2i", 0.3416, 0.4524, 0.7442], ["C", "2i", 0.3584, 0.6827, 0.3245], ["C", "2i", 0.3921, 0.3185, 0.5471], ["C", "2i", 0.4241, 0.7265, 0.4335], ["C", "2i", 0.4746, 0.5931, 0.2354], ["H", "2i", 0.105, 0.0398, 0.7541], ["H", "2i", 0.1314, 0.4449, 0.6217], ["H", "2i", 0.2048, 0.1658, 0.266], ["H", "2i", 0.2214, 0.9609, 0.8807], ["H", "2i", 0.2531, -0.0072, 0.1882], ["H", "2i", 0.2171, 0.7185, 0.3069], ["H", "2i", 0.3258, 0.1153, 0.7744], ["H", "2i", 0.3412, 0.2847, 0.4622], ["H", "2i", 0.3999, 0.3034, 0.058], ["H", "2i", 0.4216, 0.1328, -0.0203], ["H", "2i", 0.4452, 0.0978, 0.2224], ["H", "2i", 0.4243, 0.5586, 0.1507], ["N", "2i", 0.0458, 0.5937, 0.82], ["N", "2i", 0.1024, 0.7763, 0.092], ["N", "2i", 0.1444, 0.2256, 0.0201], ["N", "2i", 0.2255, 0.5442, 0.8344], ["N", "2i", 0.2943, 0.5961, 0.9349], ["F", "2i", 0.1066, 0.7875, 0.5442], ["F", "2i", 0.3048, 0.9734, 0.4842], ["F", "2i", 0.3405, 0.8144, 0.6473]], "relaxed_in": "r²SCAN+rVV10", "starting_structure": "a measured one from the Crystallography Open Database"}, "values": {"refractive_index_at_long_wavelengths": 1.76, "electronic_permittivity": 3.16, "refractive_index_at_589_nm": 1.84, "refractive_index_at_589_nm_by_polarisation": {"at 40° from b": 1.5, "at 33° from a": 1.81, "at 51° from b": 2.21}, "birefringence_at_long_wavelengths": 0.556, "birefringence_at_589_nm": 0.706, "abbe_number": 12, "onset_of_direct_absorption_at_1_per_μm_eV": 3.53, "onset_above_band_gap_eV": 0.0, "onset_of_direct_absorption_at_10_per_μm_eV": 3.55, "direct_absorption_at_589_nm_per_μm": 0, "efficiency_of_an_ideal_solar_cell_0.5_μm_thick_by_direct_absorption_percent": 1.2}, "ground_state": {"method": "r²SCAN+rVV10", "program": "dft", "energy_above_hull_meV_per_atom": 320, "magnetic_order": "none"}, "notes_on_the_results": {"notes": ["Every transition is moved up by 0.67 eV, which makes the least direct gap 3.53 eV, as in HSE06. That is also its band gap, to within 0.02 eV.", "The transition across r²SCAN+rVV10's least direct gap, at the zone-boundary point k = (0.5, 0.5, 0.5), is allowed: its Kane energy 2|p|²/m is 2.65 eV, as a mean over polarisations.", "Some polarisation reaches 1 per μm at 3.53 eV, and each has done so by 4.34 eV. But they don't all reach it at once until 4.77 eV.", "Up to 11 eV, the mean ε₂, smoothed by 0.1 eV, has peaks of 4.8 at 3.7 eV, 1.2 at 5.1 eV, 3.0 at 6.2 eV and 1.4 at 8.9 eV.", "The mean indices, the absorption, its onsets and the efficiency are from n and k averaged over the three principal polarisations, whose permittivities are the eigenvalues of the complex tensor. The electronic permittivity is the mean of those eigenvalues in the static limit, and so needn't be the mean index squared.", "The remaining notes are on the crystal's structure and ground state.", "Its volume ends 8% smaller than in the measured structure from which it began. The calculation leaves out thermal and zero-point expansion."]}, "run_times": {"this_property": ["HSE06 single point with band energies (66 atoms, 18 k-points, bands at 6 k-points): 57 s on 32 vCPUs (Intel Xeon).", "r²SCAN+rVV10 single point with independent-particle optics (66 atoms, 32 k-points, 265 bands, k·p interpolation between the k-points): 57 s on 16 vCPUs (Intel Xeon).", "r²SCAN+rVV10 single point with independent-particle optics (66 atoms, 32 k-points, 1 k-point for the optics, 91 empty bands): 79 s on 16 vCPUs (Intel Xeon).", "Together these used 67 vCPU-minutes."]}}